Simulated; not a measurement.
{"step": "Ga–H + H on an anion → bare Ga + H₂, in a cell of charge +1", "site": "a dangling bond on Ga, backed by three As", "place": "1.0 Å into the GaAs from interface 2, the lower (110) face of GaAs under HfO₂", "stack": "HfO₂ on GaAs(110)", "series": ["H that takes the H off one passivated site (at H104, a dangling bond on Ga, backed by three As) in a stack of HfO₂ on GaAs(110), by that H", "the step X–H + H on an anion → bare X + H₂, in a cell of charge +1 (X is the site's own atom), at the dangling bonds in a stack of HfO₂ on GaAs(110)"], "model": "The clean cell has 217 atoms and is 11.3 × 12.0 Å in the plane. It repeats 16 Å of GaAs and 11 Å of amorphous HfO₂, with no vacuum. The cell is a periodic stack of 16 Å of GaAs(110), at its own r²SCAN lattice in the plane, and 11 Å of amorphous HfO₂, of about 9.7 g/cm³. The channel's two faces have 10 As–Hf, 10 Ga–O, 2 Ga–H and 2 As–H bonds. The film has just enough oxygen to close every shell. The learned potentials NEP89 and PET-MAD melted the film and cooled it over about 160 ps, with restraints that kept the faces' chosen bonds, the layers and a small dipole, and kept it from crystallising. It was chosen from several such quenches for a clean gap and a weak field in the channel, in r²SCAN. r²SCAN made and undid 12 defects in it, to let it settle, and relaxed its atoms and its period. A real interface has many local structures, and this is only one model. Its faces' As was allowed to bond to the film's metal but not to O, which sets a large dipole. One As atom there is threefold. In HSE06 the film's bands, and probably its defects' levels with them, lie 1.1 eV lower against the channel than on a cation-terminated (001) face, and the barrier for electrons is 1.0 eV in place of 2.1.", "method": "Plane-wave PAW DFT in our DFT code, with waves that fade out about a cutoff of 510 eV and end at 561, the one k-point (¼, ¼, ¼) and 0.01 eV of Gaussian smearing. A model of springs sketched routes for this step, with its possible partners and the sides from which they meet. A learned potential followed those, and proposed 4 routes. The meta-GGA r²SCAN took a single point at each one's top, and relaxed the ends of each, with all atoms free in a fixed lattice. It ran a climbing-image nudged elastic band of five inner images on 1 of them. The screened hybrid HSE06 then relaxed that route's ends and band again. The values in the double range-separated hybrid HISS are single points on HSE06's structures. A charge's periodic images are removed by this study's own solution of Komsa and Pasquarello's model for layered dielectrics. A band edge is the bulk's in the same functional, lined up by the potential in its layer. Every functional's start, top and end were solved with a search for lower electronic states. This is one step at one site of one model, and another mechanism can be lower. The energies have no vibrations, tunnelling or temperature.", "known_errors": "Against 10 measured activation energies of H₂'s reaction with dangling bonds and of the H's loss, with zero-point terms, HSE06 was 0.35 eV off on average (16% of their size). That missed our marks, but beat predicting no change between like cases. The others' mean misses were: HISS 0.36 eV (17%), r²SCAN 0.39 eV (18%). At the Si and Ge of a channel, its barriers counted from H₂ in the gas were on average 0.33 eV too low (21%), and its energies to free an H atom 0.48 eV too high (18%). Some of the measured barriers count from H₂ dissolved in the oxide, which could move that first error by 0.1 eV (6%) either way. Those are all in Si, SiGe, SiC or SiO₂, and no other material's, passivant's or step's energy was checked. This stack's HSE06 barrier for holes from GaAs into amorphous HfO₂, as a mean over its interfaces, is 0.92 eV (38%) over the median of 3 laboratories' measurements, which span 0.8 eV. This stack's HSE06 barrier for electrons from the valence edge of GaAs into amorphous HfO₂, as a mean over its interfaces, is 1.04 eV (32%) under one laboratory's measurement. In 162 cases drawn at random, a wider search from another seed found a top over 0.1 eV lower in r²SCAN for 11, by up to 1.05 eV (65% of its barrier). In 124 cases, VASP's r²SCAN barrier on the same structures differed by 0.01 eV on average (0.9%). A site alone was relaxed once from the clean stack's structure, with no search for lower forms. ", "notes": ["In r²SCAN another route's start, with the reactants placed otherwise, lies 0.17 eV under this one's, so the barrier from there is that much higher."], "conventions": "The reaction energy is the end's less the start's. Each is this route's own local minimum, with the reactants or the products side by side, and their lowest form can lie well under it. Atoms keep their numbers in the clean stack, but for added ones and the site's own H, which follow those, and z runs across the layers. Each near atom is given in one periodic image, so a bond may cross the cell's edge. An IAO charge is an atom's charge in our DFT code's intrinsic atomic orbitals. This thin cell's gap is wider than the bulk's, so it can hold a carrier on atoms that it would leave in a thick layer.", "bonds_in_HSE06": {"broken": ["Ga2–H218", "O209–H219"], "formed": ["H218–H219"]}, "barrier_eV": {"HSE06": 0.09, "HISS": 0.15, "r²SCAN": 0.04}, "reverse_barrier_eV": {"HSE06": 0.5, "HISS": 0.55, "r²SCAN": 0.5}, "reaction_energy_eV": {"HSE06": -0.41, "HISS": -0.4, "r²SCAN": -0.46}, "eV over the neutral dangling bond alone, H₂ in the gas and a hole at the valence edge of GaAs": {"start": {"HSE06": -0.5, "HISS": -0.77, "r²SCAN": -0.2}, "top": {"HSE06": -0.41, "HISS": -0.62, "r²SCAN": -0.16}, "end": {"HSE06": -0.91, "HISS": -1.17, "r²SCAN": -0.66}}, "agreement_of_the_functionals": {"spread_of_the_barrier": "0.11 eV, or 122% of HSE06's barrier", "all_give_the_reaction_energy_one_sign": true}, "paths": {"HSE06": {"distance_along_it_angstrom": [0.0, 0.35, 0.73, 1.12, 1.59, 1.88, 2.23], "uncorrected_energy_eV": [0.0, 0.08, -0.15, -0.32, -0.4, -0.41, -0.42], "lengths_angstrom": {"Ga2–H218": [1.61, 1.7, 1.91, 2.11, 2.34, 2.45, 2.53], "O209–H219": [1.02, 1.23, 1.65, 1.92, 2.15, 2.31, 2.56], "H218–H219": [1.32, 0.98, 0.79, 0.76, 0.76, 0.75, 0.75]}}, "r²SCAN": {"distance_along_it_angstrom": [0.0, 0.26, 0.7, 1.09, 1.49, 1.87, 2.19], "uncorrected_energy_eV": [0.0, 0.04, -0.22, -0.37, -0.44, -0.46, -0.47], "lengths_angstrom": {"Ga2–H218": [1.62, 1.69, 1.93, 2.14, 2.32, 2.51, 2.55], "O209–H219": [1.04, 1.21, 1.68, 1.92, 2.13, 2.34, 2.56], "H218–H219": [1.25, 1.0, 0.78, 0.76, 0.76, 0.75, 0.75]}}}, "hydrogen's_vibrations_in_r²SCAN": {"moving_atoms_with_all_others_held": ["H218", "H219"], "harmonic_modes_per_cm": {"start": [507, 855, 949, 1061, 1693, 2272], "top": ["536i", 462, 1088, 1161, 1524, 1671], "end": ["40i", 249, 313, 386, 531, 4291]}, "zero_point_energy_to_add_eV": {"barrier": {"H": -0.089, "D": -0.063}, "reverse_barrier": {"H": 0.008, "D": 0.006}, "reaction_energy": {"H": -0.097, "D": -0.069}}}, "rates": {"about": "Estimates as (kT/h) exp(−barrier/kT), with any zero-point term above, and with no entropy or tunnelling. They are for atoms that already lie as at that end, so the supply of a reactant isn't in them. A barrier under 0.15 eV has none, nor has a path with no top between its ends, or an end that is held or that lies over a dip. The isotope ratio is from the harmonic partition functions of the modes above. An error of 0.1 eV is a factor of 18 at 125 °C, and of 6 at 400 °C.", "reverse at 125 °C": {"log10_per_second": {"HSE06": 6.5, "HISS": 5.9, "r²SCAN": 6.5}, "spread_in_decades": 0.6, "rate_over_that_with_D_for_every_moving_H": 2.1}, "reverse at 400 °C": {"log10_per_second": {"HSE06": 9.3, "HISS": 9.0, "r²SCAN": 9.3}, "spread_in_decades": 0.3, "rate_over_that_with_D_for_every_moving_H": 2.1}}, "electrons_in_HSE06": {"gap of GaAs, eV": 1.25, "start": {"iao_charges": {"H218": -0.16, "H219": 0.35, "Ga2": 0.09, "O209": -0.72}}, "top": {"iao_charges": {"H218": -0.12, "H219": 0.26, "Ga2": 0.17, "O209": -0.73}}, "end": {"iao_charges": {"H218": 0.05, "H219": 0.02, "Ga2": 0.26, "O209": -0.73}}}, "ends_in_HSE06": {"start": [{"atom": "H218", "bonds_angstrom": {"Ga2": 1.612}}, {"atom": "H219", "bonds_angstrom": {"O209": 1.016}}, {"atom": "Ga2", "bonds_angstrom": {"H218": 1.612, "As14": 2.431, "As1": 2.485, "As3": 2.487}, "bond_angles_degrees": [100.7, 103.1, 106.8, 109.6, 114.1, 121.3]}, {"atom": "O209", "bonds_angstrom": {"H219": 1.016, "Hf205": 2.108, "Hf184": 2.134, "Hf214": 2.331}, "bond_angles_degrees": [101.2, 104.6, 105.2, 107.2, 107.5, 128.9]}], "end": [{"atom": "H218", "bonds_angstrom": {"H219": 0.75}}, {"atom": "H219", "bonds_angstrom": {"H218": 0.75}}, {"atom": "Ga2", "bonds_angstrom": {"As1": 2.419, "As14": 2.429, "As3": 2.437}, "bond_angles_degrees": [113.6, 118.9, 123.5]}, {"atom": "O209", "bonds_angstrom": {"Hf184": 2.026, "Hf205": 2.032, "Hf214": 2.141}, "bond_angles_degrees": [108.6, 108.6, 109.1]}]}, "near_atoms_in_HSE06_angstrom": {"start": {"H219": [-0.19, -0.02, -0.19], "H218": [0.66, -0.23, 0.8], "O209": [-0.5, 0.35, -1.08], "Ga2": [-0.32, -0.12, 2.07], "Hf184": [1.31, 0.31, -2.21], "O118": [0.99, 2.26, -1.29], "Hf214": [-0.95, 2.61, -0.77], "O153": [1.61, -1.76, -1.6], "O167": [-1.27, -2.33, -1.39], "Hf205": [-2.03, -0.36, -2.34], "As1": [-1.73, 1.92, 1.87], "O132": [2.94, 0.8, -1.09], "As3": [-1.83, -2.07, 1.79], "O215": [-2.73, 1.48, -1.18], "O164": [-0.09, -0.85, -3.46], "Hf200": [0.45, -3.38, -1.52], "As14": [1.3, -0.03, 3.88], "O180": [-3.6, -1.29, -1.47], "O116": [1.14, 1.55, -3.85], "O165": [-1.19, 3.17, -2.69], "O115": [-2.04, 0.96, -3.94], "As9": [4.04, -2.03, 1.42], "Ga19": [2.84, -1.97, 3.63], "Ga13": [-3.05, -1.93, 3.89], "Ga28": [-0.11, 0.02, 5.91]}, "top, those over 0.1 Å from the start": {"H219": [0.0, 0.0, 0.0], "Ga2": [-0.43, -0.11, 2.12]}, "end, those over 0.1 Å from the start": {"H219": [1.01, -0.69, 0.55], "H218": [1.54, -0.27, 0.87], "O209": [-0.52, 0.45, -1.15], "Ga2": [-0.54, -0.07, 2.3], "Hf214": [-0.94, 2.52, -0.8]}}, "run_times": ["r²SCAN relaxation in our DFT code (217 atoms): 143 s on 16 vCPUs (AMD EPYC).", "r²SCAN single point with a search for lower states in our DFT code, 5 runs (216 to 218 atoms): 274 to 603 s each on 32 vCPUs (AMD EPYC, Intel Xeon).", "sketches of the reaction's routes from a model of springs: 5 s on 2 vCPUs (AMD EPYC).", "searches for saddles and their ends with a learned potential, and not DFT (218 atoms): 17 s on one shared H100.", "r²SCAN single point in our DFT code, 4 runs (218 atoms): 75 to 378 s each on 16 vCPUs (AMD EPYC, Intel Xeon).", "r²SCAN relaxation of a reaction's end in our DFT code, 8 runs (218 atoms): 157 to 566 s each on 16 vCPUs (AMD EPYC, Intel Xeon).", "r²SCAN elastic band in our DFT code (218 atoms): 1,991 s on 32 vCPUs (Intel Xeon).", "r²SCAN relaxation of a reaction's end in our DFT code (216 atoms): 268 s on 32 vCPUs (AMD EPYC).", "HSE06 relaxation in our DFT code (217 atoms): 416 s on 32 vCPUs (AMD EPYC).", "HSE06 single point with a search for lower states in our DFT code, 5 runs (216 to 218 atoms): 64 to 84 s each on one H100.", "HSE06 relaxation of a reaction's end in our DFT code, 2 runs (216 to 218 atoms): 1,020 to 1,540 s each on 32 vCPUs (Intel Xeon).", "HSE06 relaxation of a reaction's end in our DFT code (218 atoms): 21 s on one H100.", "HSE06 elastic band in our DFT code (218 atoms): 156 s on one H100.", "HISS single point with a search for lower states in our DFT code, 4 runs (216 to 218 atoms): 79 to 99 s each on one H100.", "HISS single point with a search for lower states in our DFT code (217 atoms): 97 s on one H200.", "r²SCAN displacements of hydrogen in our DFT code, 3 runs (218 atoms): 688 to 2,024 s each on 16 vCPUs (AMD EPYC, Intel Xeon)."]}